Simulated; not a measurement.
{"molecule": "AlCl2(NEtMe)", "what": "The cross section and rate for the ionisation of dichloro(ethylmethylamido)aluminium by electrons, with its polarisability, in the gas", "formula": "C3H8AlCl2N", "ligands": {"NEtMe": "ethylmethylamido"}, "about": "Each species is calculated as one molecule in vacuum, in its lowest form found. Molecules are chosen to fill series, and some have never been made.", "series": ["The ions of MCl2(NEtMe), in the gas", "The ions of Al(NEtMe)X2, in the gas", "The ions of AlCl2X, in the gas", "The ions of AlCl₃₋ₙ(NEtMe)ₙ, in the gas"], "method": {"structure": "The lowest form found of the neutral, a singlet, from starts that the learned potential OrbMol-v2 proposed. It was relaxed in ωB97X-D3(BJ), in PySCF.", "cross_section": "The binary-encounter-Bethe (BEB) model of Kim and Rudd (Phys. Rev. A 50, 3954), a formula with no fitted constant, on the binding and kinetic energies of Hartree–Fock orbitals from PySCF 2.15.1. Those are in def2-TZVP. The level with the largest share (99%) of the orbital that ωB97X-D3(BJ)'s ion lacks is moved to ωB97M-V's vertical ionisation energy, as is any that lies above that, and the others keep Hartree–Fock's energies, which are often too deep. The rates depend strongly on those levels, so they're rougher than the peak. It's the total over all the ions that a collision gives, but leaves out excitation followed by autoionisation. Orbitals of like energies are listed together. Atoms beyond Ne have that basis uncontracted, and SBKJC core potentials, after Huo and Kim (Chem. Phys. Lett. 319, 576). Ionisation from those cores is left out.", "on_G₀W₀'s_levels": "The same sum, on ωB97X-D3(BJ)'s orbitals in that basis, with their binding energies from PySCF's G₀W₀ (density-fitted, by analytic continuation), and with no level moved. Each estimates a band of the photoelectron spectrum, without spin–orbit coupling, though beyond about 20 eV a real band often breaks up into satellites. Levels that DFT puts deeper than 40 eV only keep DFT's energies, and are marked so. A level's make-up is Löwdin's, in the free atoms' orbitals.", "dipole_and_polarisability": "ωB97M-V without its VV10 term, in PySCF, with all electrons in x2c-TZVPPall and diffuse functions. The polarisability is the electronic part alone, from the dipole in small static fields."}, "checks_against_measurements": ["On 13 measured peak cross sections of main-group molecules (etchants, CO2 and halides of Si, Ga, Ge and Sn), BEB on Hartree–Fock's levels is off by a mean of 1.54 Å² (20.6%), and it misses the limits that were set beforehand (20% in values, 50% in their differences, and 85% of those with the right sign). Its mean signed error is -9.8%, and its largest is 3.71 Å². Its differences between related molecules are 38% off, and 10 of the 11 that are clearly not zero have the right sign. On those 13, BEB on G₀W₀'s levels is off by 22.7%, and misses the limits too. On 7 more (alcohols, oxides of nitrogen and C2H2), which are too few to judge, the two are off by 12.5% and 20.6%, or 16.1% and 19.5% with a rough value for SiMe4.", "The rates, and the cross sections away from the peak, aren't checked.", "On 240 measured photoelectron bands up to 20 eV, of 50 small closed-shell molecules with no metal (matched in order), G₀W₀ is off by a mean of 0.24 eV (1.6%) and at most 1.0 eV, which passes the limit of 3% that was set beforehand. On 58 measured first bands of closed shells, many with heavy atoms, G₀W₀ is off by a mean of 0.15 eV (1.3%) and at most 0.5 eV, which passes the limit of 3% that was set beforehand. Radicals' aren't checked.", "On 16 measured polarisabilities (of hydrides, halides, three metallocenes and OsO4), ωB97M-V is off by a mean of 0.31 Å³ (3.6%), which passes the limit of 6% that was set beforehand, as do its trends. It had no case like this one, so this counts as unchecked."], "vertical_ionisation_energy_eV": {"ωB97M-V": 8.77, "PBE0-D3(BJ)": 8.61, "r²SCAN-D4": 8.51, "B2GP-PLYP-D3(BJ)": 8.78, "CCSD(T)": 8.89}, "Hartree–Fock_orbitals_[binding_eV,kinetic_eV,electrons]": [[9.9, 39.8, 2, "moved to the ionisation energy"], [12.4, 24.5, 2], [12.7, 22.8, 2], [12.8, 32.6, 2], [13.1, 24.6, 2], [13.2, 21.4, 2], [13.6, 31.8, 2], [14.1, 25.3, 2], [14.2, 29.7, 2], [15.1, 27.7, 4], [15.9, 23.9, 2], [16.3, 29.9, 2], [17.3, 28.4, 2], [18.2, 26.6, 2], [22.0, 36.4, 2], [24.8, 37.0, 2], [27.5, 37.1, 2], [29.5, 14.4, 4], [32.6, 45.6, 2], [306.0, 436.0, 6], [423.0, 601.9, 2]], "BEB_cross_section_Å²": {"10 eV": 0.196, "12 eV": 0.516, "15 eV": 2.02, "20 eV": 6.29, "30 eV": 12.4, "50 eV": 17.5, "70 eV": 18.5, "100 eV": 18.0, "200 eV": 14.1, "500 eV": 8.18, "1000 eV": 4.93}, "its_peak": {"eV": 73, "Å²": 18.6}, "BEB_rate_coefficient_for_Maxwellian_electrons_m³_per_s": {"kT = 2 eV": {"value": 3.8e-16, "with_the_methods'_highest_and_lowest_ionisation_energies": [3.6e-16, 4.2e-16]}, "kT = 3 eV": {"value": 3.2e-15, "with_the_methods'_highest_and_lowest_ionisation_energies": [3.1e-15, 3.4e-15]}, "kT = 5 eV": {"value": 2.2e-14, "with_the_methods'_highest_and_lowest_ionisation_energies": [2.2e-14, 2.3e-14]}, "kT = 10 eV": {"value": 1.2e-13, "with_the_methods'_highest_and_lowest_ionisation_energies": [1.2e-13, 1.2e-13]}}, "on_G₀W₀'s_levels": {"G₀W₀_levels_[binding_eV,kinetic_eV,electrons,make-up]": [[9.1, 40.6, 2, "67% N 2p"], [11.8, 25.1, 2, "90% Cl 3p"], [12.1, 28.6, 4, "61% Cl 3p"], [12.4, 24.6, 2, "71% Cl 3p"], [12.6, 21.2, 2, "85% Cl 3p"], [12.9, 31.6, 2, "39% C 2p, 28% H 1s"], [13.3, 29.3, 2, "36% C 2p, 33% Cl 3p"], [13.4, 26.8, 2, "53% Cl 3p, 28% C 2p"], [14.2, 28.7, 4, "50% C 2p, 26% H 1s"], [15.0, 22.8, 2, "45% Cl 3p, 23% C 2p"], [15.2, 30.5, 2, "54% C 2p, 21% H 1s"], [16.0, 29.4, 2, "53% C 2p, 21% H 1s"], [16.8, 26.6, 2, "43% C 2p, 24% N 2p"], [19.8, 37.3, 2, "30% H 1s, 25% C 2s"], [22.0, 38.1, 2, "37% C 2s, 30% H 1s"], [24.1, 38.2, 2, "53% C 2s, 27% H 1s"], [25.0, 14.5, 4, "84% Cl 3s"], [27.8, 46.1, 2, "42% N 2s, 27% C 2s"], [280.1, 435.5, 6, "99% C 1s", "DFT's"], [392.0, 601.4, 2, "100% N 1s", "DFT's"]], "BEB_cross_section_Å²": {"10 eV": 0.127, "12 eV": 0.437, "15 eV": 2.58, "20 eV": 7.45, "30 eV": 14.2, "50 eV": 19.5, "70 eV": 20.5, "100 eV": 19.7, "200 eV": 15.3, "500 eV": 8.82, "1000 eV": 5.3}, "its_peak": {"eV": 70, "Å²": 20.5}, "BEB_rate_coefficient_for_Maxwellian_electrons_m³_per_s": {"kT = 2 eV": 4.1e-16, "kT = 3 eV": 3.7e-15, "kT = 5 eV": 2.6e-14, "kT = 10 eV": 1.4e-13}, "agreement": "Its first level, at 9.10 eV, is 4% above ωB97M-V's vertical ionisation energy. Its peak is 10% above that on Hartree–Fock's levels, and its rate at kT = 3 eV is 16% above theirs."}, "in_ωB97M-V": {"dipole_moment_D": 2.34, "mean_polarisability_Å³": 14.5}, "atoms_in_ωB97X-D3(BJ)_Å": "Al 0.000 0.000 0.000; Cl -1.122 1.013 -1.434; Cl 0.123 0.790 1.925; C 3.128 -2.151 0.345; C 1.619 -2.236 0.574; N 0.827 -1.490 -0.402; C 0.795 -2.082 -1.731; H 3.418 -2.559 -0.635; H 3.668 -2.722 1.117; H 3.467 -1.104 0.393; H 1.386 -1.855 1.580; H 1.299 -3.296 0.560; H 0.417 -3.120 -1.691; H 1.793 -2.104 -2.204; H 0.129 -1.506 -2.391", "run_times": ["ωB97X-D3(BJ) relaxations of a neutral species, with its vibrations, and its single points in four functionals and with spin–orbit coupling, and its ions at that structure, its Hartree–Fock orbitals and its dipole in small fields, in PySCF (15 atoms): 528 s on 8 vCPUs (AMD EPYC).", "ωB97X-D3(BJ) single points of a neutral and its cation, with the neutral's Hartree–Fock orbitals and G0W0 levels, in PySCF (15 atoms): 129 s on 8 vCPUs (AMD EPYC)."]}